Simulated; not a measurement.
{"formula": "C", "crystal": "diamond", "space_group": "Fd-3m", "property": "the lattice thermal conductivity of a pure crystal", "method": {"programs": "VASP 6.6.1 for the forces, phono3py 4.13 for three-phonon scattering and the Boltzmann equation, FourPhonon 1.3 for four-phonon scattering, and our own scripts for the sum over the three lowest branches, isotope scattering (by Tamura's formula), relaxations and force constants", "steps": ["The pure crystal was relaxed in each method, at 0 K and with no thermal expansion. HSE06's was relaxed in r²SCAN with the hybrid's change in the forces and stress added, as found in a supercell of 64 atoms.", "Its harmonic force constants come from moving each atom by ±0.02 Å, in r²SCAN in a supercell of 216 atoms. HSE06's and PBEsol's are those, plus the method's own difference from r²SCAN in 64 atoms. Each supercell has one k-point, away from Γ, and a cutoff of 420 eV.", "Its third- and fourth-order constants were fitted to the forces in small, randomly shaken supercells, in r²SCAN and in PBEsol. HSE06 has no fit of its own. It takes r²SCAN's, with the third order multiplied by 1.06, the ratio of the two methods' cubic forces in one shaken supercell.", "The conductivity is the lattice's alone, with three-phonon, four-phonon and natural isotope scattering, and is a mean over directions unless one is named. Relaxation times were summed over a mesh of 29,791 wavevectors, except in the three lowest branches, which our own script summed over 6,000 distinct ones that crowd towards Γ. There the three- and four-phonon rates are interpolated, with the three-phonon ones near Γ calculated on meshes two and four times as fine. For longer waves than were calculated, both are taken to fall as the square of the frequency. What the full solution of the Boltzmann equation adds to the relaxation times' result was taken from a mesh of 9,261 wavevectors, and the tunnelling between branches was added."], "known_error": "Against measurements on 12 pure diamond, zincblende and wurtzite crystals at 300 K, the conductivity is typically off by 6% in r²SCAN, 7% in HSE06 and 8% in PBEsol, and ten are within 20% in every method. CdTe and ZnTe are 22 to 64% too high, though those samples conduct about a quarter less than handbooks give. No oxide, and no other structure, was among them. "}, "results": {"r²SCAN": {"mean_conductivity_W_per_m_K": {"200 K": 4770, "300 K": 2250, "400 K": 1540, "600 K": 964}, "at_300_K_W_per_m_K": {"with no isotope scattering": 3220, "with boundaries that limit free paths to 20 nm": 77.9, "with boundaries that limit free paths to 100 nm": 314, "with boundaries that limit free paths to 1000 nm": 1220}, "below_which_10_50_and_90_percent_of_the_heat_is_carried_by_relaxation_times_at_300_K": {"frequency_THz": [3.3, 14, 24], "free_path_nm": [240, 500, 7500]}, "highest_phonon_THz": 40.4, "the_three_speeds_of_sound_averaged_over_directions_km_per_s": [12.1, 12.7, 18.3]}, "HSE06": {"mean_conductivity_W_per_m_K": {"200 K": 5440, "300 K": 2510, "400 K": 1700, "600 K": 1060}, "at_300_K_W_per_m_K": {"with no isotope scattering": 3520, "with boundaries that limit free paths to 20 nm": 79.3, "with boundaries that limit free paths to 100 nm": 323, "with boundaries that limit free paths to 1000 nm": 1300}, "below_which_10_50_and_90_percent_of_the_heat_is_carried_by_relaxation_times_at_300_K": {"frequency_THz": [3.3, 14, 24], "free_path_nm": [260, 580, 9300]}, "highest_phonon_THz": 41.5, "the_three_speeds_of_sound_averaged_over_directions_km_per_s": [12.1, 12.8, 18.6]}, "PBEsol": {"mean_conductivity_W_per_m_K": {"200 K": 4770, "300 K": 2220, "400 K": 1510, "600 K": 934}, "at_300_K_W_per_m_K": {"with no isotope scattering": 3070, "with boundaries that limit free paths to 20 nm": 79.5, "with boundaries that limit free paths to 100 nm": 319, "with boundaries that limit free paths to 1000 nm": 1210}, "below_which_10_50_and_90_percent_of_the_heat_is_carried_by_relaxation_times_at_300_K": {"frequency_THz": [3.4, 14, 23], "free_path_nm": [230, 490, 7300]}, "highest_phonon_THz": 39.8, "the_three_speeds_of_sound_averaged_over_directions_km_per_s": [11.8, 12.5, 18.1]}}, "agreement": "Beside r²SCAN's mean conductivity at 300 K, HSE06's is 12% higher and PBEsol's is 1.3% lower. Both take part of their force constants from r²SCAN, so the three aren't independent.", "structure": {"cell_in_Å": {"r²SCAN": {"a": 3.561}, "HSE06": {"a": 3.543}, "PBEsol": {"a": 3.555}}, "sites_in_r²SCAN": [["C", "8a", 0.125, 0.125, 0.125]], "origin_choice": 2, "starting_structure": "a measured one from the Crystallography Open Database"}, "run_times": ["r²SCAN relaxation of the host in VASP (2 atoms): 51 s on 16 vCPUs (AMD EPYC).", "r²SCAN single point of the host's supercell in VASP, 10 runs (64 to 216 atoms): 17 to 186 s each on 32 vCPUs (AMD EPYC).", "r²SCAN force constants of the host in VASP, 2 runs (216 atoms): 553 to 644 s each on 32 vCPUs (AMD EPYC).", "the choice of shaken supercells: 2 s on 4 vCPUs (AMD EPYC).", "r²SCAN forces in a shaken supercell of the host in VASP, 36 runs (16 to 32 atoms): 49 to 154 s each on 16 vCPUs (AMD EPYC, Intel Xeon).", "the fit of the host's anharmonic force constants, 2 runs: 3 s each on 16 vCPUs (AMD EPYC).", "three-phonon and isotope scattering in phono3py, 3 runs: 511 to 557 s each on 16 vCPUs (AMD EPYC).", "four-phonon scattering in FourPhonon, 12 runs: 17 to 46 s each on 16 vCPUs (AMD EPYC).", "three-phonon scattering near Γ, on finer meshes, in phono3py, 9 runs: 72 to 233 s each on 16 vCPUs (AMD EPYC, Intel Xeon).", "the pure crystal's Boltzmann equation in phono3py, 3 runs: 180 to 288 s each on 16 vCPUs (AMD EPYC).", "HSE06 single point of the host's supercell in VASP, 7 runs (64 atoms): 44 to 119 s each on 32 vCPUs (AMD EPYC).", "r²SCAN relaxation of the host, with the hybrid's change in its forces and stress added, in VASP, 2 runs (2 atoms): 21 to 34 s each on 16 vCPUs (AMD EPYC, Intel Xeon).", "HSE06 force constants of the host in VASP, 2 runs (64 atoms): 167 s each on 32 vCPUs (AMD EPYC).", "r²SCAN force constants of the host in VASP, 2 runs (64 atoms): 108 to 109 s each on 16 vCPUs (AMD EPYC, Intel Xeon).", "PBEsol relaxation of the host in VASP (2 atoms): 25 s on 16 vCPUs (AMD EPYC).", "PBEsol single point of the host's supercell in VASP, 3 runs (64 atoms): 10 to 11 s each on 32 vCPUs (AMD EPYC, Intel Xeon).", "PBEsol force constants of the host in VASP, 2 runs (64 atoms): 46 to 51 s each on 16 vCPUs (AMD EPYC, Intel Xeon).", "PBEsol forces in a shaken supercell of the host in VASP, 36 runs (16 to 32 atoms): 24 to 129 s each on 16 vCPUs (AMD EPYC, Intel Xeon)."]}